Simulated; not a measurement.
{"formula": "CaAl4S7", "space_group": "Pmn2_1", "property": "relaxed structure and formation energy", "method": {"name": "r²SCAN", "program": "dft", "known_error": "On compounds other than oxides and halides in our tests, it missed measured formation enthalpies by 0.06 eV per atom and volumes by 1.6% on average. Its competing phases and elements may have used any of our builds. Put on one zero, their energies agreed within 0.13 meV per atom in nine of ten, but about one magnetic run in fifty ended in another state."}, "notes": ["The hull is built from a list of measured and predicted phases of these elements, in the same method. Most of those were relaxed by a learned potential and then loosely by DFT, which in a few left the potential's cell as it was.", "A label such as Al1 counts that element's sites, in the structure's order.", "The formation energy is relative to fcc Ca, fcc Al and orthorhombic S₈.", "The gap in r²SCAN is typically 20 to 30% too narrow, by our tests."], "caution": "Some of these results are doubtful; see the notes after them.", "structure": {"cell": {"a": 15.141, "b": 6.278, "c": 5.874}, "sites": [["Ca", "2a", 0, 0.0209, 0], ["Al", "4b", 0.1206, 0.6591, 0.4576], ["Al", "4b", 0.2449, 0.179, 0.4715], ["S", "2a", 0, 0.8483, 0.5534], ["S", "4b", 0.1178, 0.3222, 0.5705], ["S", "4b", 0.1235, 0.6953, 0.0758], ["S", "4b", 0.2535, 0.1712, 0.0809]], "relaxed_in": "r²SCAN", "before_relaxation": {"source": "a guess, made by putting other elements into a known structure and scaling its cell", "space_group": "Pmn2_1", "cell": {"a": 14.585, "b": 6.122, "c": 5.8}, "sites": [["Ca", "2a", 0, 0.1676, 0], ["Al", "4b", 0.1192, 0.6732, 0.4119], ["Al", "4b", 0.2483, 0.1861, 0.4278], ["S", "2a", 0, 0.8589, 0.5296], ["S", "4b", 0.1165, 0.3302, 0.5213], ["S", "4b", 0.1182, 0.6934, 0.0339], ["S", "4b", 0.2498, 0.1679, 0.0369]]}}, "values": {"formation_energy_eV_per_atom": -1.407, "energy_above_hull_meV_per_atom": 67, "cohesive_energy_eV_per_atom": 4.5, "band_gap_eV": 3.85, "gap_is_direct": false, "least_direct_gap_eV": 4.0, "density_g_per_cm3": 2.22, "volume_Å3_per_atom": 23.26, "magnetic_order": "none", "dimensions_of_bonding": 3, "is_polar": true, "nearest_neighbours_Å": {"Al–S": 2.2, "Ca–S": 2.81}, "neighbours": {"Ca": "6 S (3 at 2.81 to 2.84 and 3 at 3.43 to 3.62 Å) [2 more S at 3.98 Å]", "Al1 and Al2": "4 S at 2.20 to 2.30 Å [AlS₄ tetrahedron, angles 102 to 124°]", "S1": "2 Al at 2.25 Å (108° apart) and 2 Ca at 2.84 and 3.43 Å", "S2": "2 Al at 2.20 and 2.22 Å (107° apart) and 1 Ca at 3.62 Å", "S3": "2 Al at 2.23 and 2.25 Å (109° apart) and 1 Ca at 2.81 Å", "S4": "3 Al (1 at 2.29 and 2 at 2.30 Å)"}, "shortest_distances_of_other_pairs_Å": {"Al–Al": 3.55, "Ca–Al": 3.96}, "lowest_mixture_of_other_formulas": [{"formula": "CaAl2S4", "space_group": "Fddd", "share_of_atoms": 0.583, "formation_energy_eV_per_atom": -1.638, "structure_is_from": "the Materials Project"}, {"formula": "Al2S3", "space_group": "I4_1/amd", "share_of_atoms": 0.417, "formation_energy_eV_per_atom": -1.244, "structure_is_from": "the Materials Project"}], "energy_above_that_mixture_meV_per_atom": 67}, "notes_on_the_results": {"notes": ["DFT reaches this structure both by itself and after a learned potential has taken the relaxation's first steps. No distortion of lower symmetry was looked for, except any that an order of spins or orbitals brings, so the crystal may be unstable against one.", "The crystal's relaxation moved far from the starting structure.", "Through its 6 S, Ca shares edges with 2 Al, and corners with 2 Ca (Ca–S–Ca 139°) and 8 Al. Through its 4 S, Al1 shares an edge with 1 Ca, and corners with 2 Ca and 5 Al (Al–S–Al 107 to 111°). Through its 4 S, Al2 shares corners with 2 Ca and 6 Al (Al–S–Al 107 to 111°).", "Another structure of this formula, one built by analogy with a form of BaAl₄S₇, in space group Pmn2_1 too but with its atoms arranged differently, lies 15 meV per atom below the crystal. That structure has a formation energy of −1.421 eV per atom and 23.9 Å³ per atom, and is listed with 24 atoms in its primitive cell. On its own mesh of k-points, that structure's gap is 3.9 eV in r²SCAN.", "No moments survive from a start with parallel spins.", "The band gap is indirect, from a point near k = (0, 0, 0.4) to Γ. The least direct gap lies at Γ. Here k is in the reciprocal axes of the conventional cell."]}, "run_times": {"relaxation_and_ground_state": ["The learned potential PET-MAD, first guess at the structure, which DFT may not use (24 atoms): 14 s on 4 vCPUs (AMD EPYC).", "r²SCAN single point, 2 runs (24 atoms, 18 k-points, spin-polarised): 23 to 28 s each on 4 vCPUs (AMD EPYC).", "r²SCAN single point (24 atoms, 80 k-points): 11 s on 16 vCPUs (Intel Xeon).", "r²SCAN relaxation (24 atoms, 18 k-points, 5 steps): 9 s on 16 vCPUs (AMD EPYC).", "r²SCAN relaxation (24 atoms, 12 k-points, 9 steps): 32 s on 4 vCPUs (AMD EPYC).", "r²SCAN single point with band energies, 3 runs (24 atoms, 18 k-points): from 11 s (bands at 22 k-points) to 20 s (bands at 48 k-points) on 16 vCPUs, summing to 43 s.", "Together these used 23 vCPU-minutes."]}}